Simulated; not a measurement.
{"material": "GaSe on BiI₃", "family": "stacked monolayers of unlike semiconductors", "design": {"first": "BiI3", "second": "GaSe"}, "what": "The band offsets of one monolayer on another. The barrier for an electron is the second sheet's conduction edge less the first's, and for a hole the first's valence edge less the second's. Where a sheet's two faces are of different elements, the one named last faces the other sheet. A polar sheet's free structure may be given either way up. No sheet's stability was tested. Structures are Cartesian, in Å.", "method": "Each free sheet is relaxed in r²SCAN+rVV10 within its structure type, after a rough relaxation in PBEsol. Its band edges against the vacuum are HSE06's, with r²SCAN's shift by spin–orbit coupling. A slightly strained common cell, relaxed in r²SCAN+rVV10, adds the dipole that joining makes. It stands for a twisted or incommensurate stack, on which the spacing and binding depend. The sheets' mixing of states and screening of each other are left out, as are excitons, and an alloy is one ordered cell. All is in VASP, without spin polarisation.", "check_against_measurements": {"summary": "No barrier for electrons was scored against a measurement in this family. Five between dichalcogenides of Mo, W or Pt were missed by 0.07 eV on average (Baranowski 2017, Li 2021, Catanzaro 2023, Zhao 2024, Zhang 2025). The one that was found for another sheet, from MoS₂ into BN, is converted from two measurements for holes that disagree (Xing 2020, Huberich 2026), and the calculation is 1.3 eV under their mean. The barrier for holes failed its check, mostly through doubtful measurements that it missed by up to 2.8 eV, as from WSe₂ into SnS₂ (Zribi 2019). It was 0.4 to 0.5 eV too small into BN from three dichalcogenides (Ulstrup 2019, Sushko 2020, Magorrian 2022), and 0.4 too large from MoSe₂ into PbI₂ (Xiao 2020). From WS₂ into GaS it is 0.97 eV, against 0.58 for stoichiometric GaS and 0.92 for a sulphur-poor film (Lu 2021). The least change below is a guess from those misses. No binding energy was checked.", "properties": {"barrier for electrons": {"bar": "unchecked", "least_change_taken_as_resolved": "0.6 eV"}}, "failed": {"barrier for holes": "an error in a change of 1.12 eV, against a bar of 0.35 and 1.07 for predicting no change, mostly through three doubtful measurements among nine"}}, "caution": "Some of these results are doubtful; see the notes after them.", "first": {"name": "BiI3", "formula": "BiI3", "structure_type": "a honeycomb of octahedra, like BiI₃", "edges_against_the_facing_vacuum_eV": {"r2SCAN": {"valence": -6.757, "conduction": -3.831}, "HSE06": {"valence": -7.041, "conduction": -3.775}, "HSE06_with_spin_orbit_shift": {"valence": -6.792, "conduction": -4.628}}, "edges_in_this_cell's_zone": ["0.28 Å⁻¹ from Γ", "Γ"], "gap_eV": 2.164, "least_direct_gap_eV": 2.33, "vacuum_rise_from_far_to_facing_side_eV": -0.0, "before_relaxing": {"symbols": ["I", "I", "I", "Bi", "I", "I", "Bi", "I"], "cell": [[7.455266, 0.0, 0.0], [-3.727633, 6.45645, 0.0], [0.0, 0.0, 17.396724]], "positions": [[1.242544, 2.15215, 7.0], [2.485089, 0.0, 10.396724], [4.970178, -0.0, 7.0], [0.0, 4.3043, 8.698362], [2.485089, 4.3043, 10.396724], [-2.485089, 4.3043, 7.0], [3.727633, 2.15215, 8.698362], [-1.242544, 2.15215, 10.396724]]}, "relaxed": {"symbols": ["I", "I", "I", "Bi", "I", "I", "Bi", "I"], "cell": [[7.569155, 0.0, 0.0], [-3.784578, 6.555081, 0.0], [0.0, 0.0, 17.616638]], "positions": [[1.27976, 2.216609, 7.0], [2.559519, 0.0, 10.616638], [5.009636, 0.0, 7.0], [0.0, 4.370054, 8.808319], [2.504818, 4.338472, 10.616638], [-2.504818, 4.338472, 7.0], [3.784578, 2.185027, 8.808319], [-1.27976, 2.216609, 10.616638]]}}, "second": {"name": "GaSe", "formula": "GaSe", "structure_type": "like GaSe, with pairs of bonded cations", "edges_against_the_facing_vacuum_eV": {"r2SCAN": {"valence": -6.069, "conduction": -3.491}, "HSE06": {"valence": -6.356, "conduction": -3.353}, "HSE06_with_spin_orbit_shift": {"valence": -6.333, "conduction": -3.35}}, "edges_in_this_cell's_zone": ["0.28 Å⁻¹ from Γ", "Γ"], "gap_eV": 2.983, "least_direct_gap_eV": 3.05, "vacuum_rise_from_far_to_facing_side_eV": 0.0, "before_relaxing": {"symbols": ["Se", "Ga", "Ga", "Se"], "cell": [[3.7268, 0.0, 0.0], [-1.8634, 3.227503, 0.0], [0.0, 0.0, 18.655148]], "positions": [[0.0, 2.151669, 7.0], [0.0, 0.0, 8.107574], [0.0, 0.0, 10.547574], [0.0, 2.151669, 11.655148]]}, "relaxed": {"symbols": ["Se", "Ga", "Ga", "Se"], "cell": [[3.751026, 0.0, 0.0], [-1.875513, 3.248484, 0.0], [0.0, 0.0, 18.760122]], "positions": [[-0.0, 2.165656, 7.0], [-0.0, 0.0, 8.164081], [-0.0, 0.0, 10.596041], [-0.0, 2.165656, 11.760122]]}}, "alignment": "type II, with electrons in BiI₃ and holes in GaSe, 1.70 eV apart", "barriers_from_first_into_second_eV": {"electron": 1.288, "hole": -0.468}, "stack": {"principal_strains": [[0.0159, 0.0159], [-0.0152, -0.0152]], "spacing_A": 3.65, "rigid_binding_meV_per_A2": 9.98, "rise_of_second_sheet_by_the_dipole_eV": 0.01, "before_relaxing": {"symbols": ["I", "I", "I", "Bi", "I", "I", "Bi", "I", "I", "I", "I", "Bi", "I", "I", "Bi", "I", "I", "I", "I", "Bi", "I", "I", "Bi", "I", "Se", "Ga", "Ga", "Se", "Se", "Ga", "Ga", "Se", "Se", "Ga", "Ga", "Se", "Se", "Ga", "Ga", "Se", "Se", "Ga", "Ga", "Se", "Se", "Ga", "Ga", "Se", "Se", "Ga", "Ga", "Se", "Se", "Ga", "Ga", "Se", "Se", "Ga", "Ga", "Se", "Se", "Ga", "Ga", "Se", "Se", "Ga", "Ga", "Se", "Se", "Ga", "Ga", "Se", "Se", "Ga", "Ga", "Se"], "cell": [[13.318951, 0.0, 0.0], [-6.659475, 11.53455, 0.0], [0.0, 0.0, 25.85076]], "positions": [[2.25191, 6.389558, 7.0], [0.0, 5.089418, 10.616638], [0.0, 2.600281, 7.0], [4.439651, 7.689699, 8.808319], [4.407566, 5.14499, 10.616638], [4.407566, 10.234409, 7.0], [2.219825, 3.844849, 8.808319], [2.251911, 8.989841, 10.616638], [-4.407565, 10.234408, 7.0], [6.659476, 8.934268, 10.616638], [6.659476, 6.445131, 7.0], [4.43965, -0.0, 8.808319], [-2.25191, 8.98984, 10.616638], [4.407565, 2.544709, 7.0], [-4.43965, 7.689699, 8.808319], [2.25191, 1.300141, 10.616638], [8.911386, 2.544709, 7.0], [6.659475, 1.244569, 10.616638], [1e-06, 10.289981, 7.0], [-2.219825, 3.84485, 8.808319], [11.067041, 1.30014, 10.616638], [-2.25191, 6.389559, 7.0], [8.8793, -1e-06, 8.808319], [8.911386, 5.144991, 10.616638], [7.481743, 6.085154, 18.85076], [7.99401, 8.155457, 17.686679], [7.99401, 8.155457, 15.254719], [7.481743, 6.085154, 14.090638], [8.506277, 2.536061, 18.85076], [9.018545, 4.606365, 17.686679], [9.018545, 4.606365, 15.254719], [8.506277, 2.536061, 14.090638], [2.871337, 10.521519, 18.85076], [10.043079, 1.057273, 17.686679], [10.043079, 1.057273, 15.254719], [2.871337, 10.521519, 14.090638], [3.895872, 6.972427, 18.85076], [4.408139, 9.04273, 17.686679], [4.408139, 9.04273, 15.254719], [3.895872, 6.972427, 14.090638], [4.920406, 3.423335, 18.85076], [5.432674, 5.493638, 17.686679], [5.432674, 5.493638, 15.254719], [4.920406, 3.423335, 14.090638], [-0.714534, 11.408792, 18.85076], [6.457208, 1.944546, 17.686679], [6.457208, 1.944546, 15.254719], [-0.714534, 11.408792, 14.090638], [0.31, 7.8597, 18.85076], [0.822268, 9.930004, 17.686679], [0.822268, 9.930004, 15.254719], [0.31, 7.8597, 14.090638], [1.334535, 4.310608, 18.85076], [1.846802, 6.380911, 17.686679], [1.846802, 6.380911, 15.254719], [1.334535, 4.310608, 14.090638], [2.359069, 0.761515, 18.85076], [2.871337, 2.831819, 17.686679], [2.871337, 2.831819, 15.254719], [2.359069, 0.761515, 14.090638], [-3.275871, 8.746973, 18.85076], [-2.763603, 10.817277, 17.686679], [-2.763603, 10.817277, 15.254719], [-3.275871, 8.746973, 14.090638], [-2.251336, 5.197881, 18.85076], [-1.739069, 7.268184, 17.686679], [-1.739069, 7.268184, 15.254719], [-2.251336, 5.197881, 14.090638], [12.092149, 1.648788, 18.85076], [-0.714534, 3.719092, 17.686679], [-0.714534, 3.719092, 15.254719], [12.092149, 1.648788, 14.090638], [6.457209, 9.634246, 18.85076], [0.31, 0.17, 17.686679], [0.31, 0.17, 15.254719], [6.457209, 9.634246, 14.090638]]}, "relaxed": {"symbols": ["I", "I", "I", "Bi", "I", "I", "Bi", "I", "I", "I", "I", "Bi", "I", "I", "Bi", "I", "I", "I", "I", "Bi", "I", "I", "Bi", "I", "Se", "Ga", "Ga", "Se", "Se", "Ga", "Ga", "Se", "Se", "Ga", "Ga", "Se", "Se", "Ga", "Ga", "Se", "Se", "Ga", "Ga", "Se", "Se", "Ga", "Ga", "Se", "Se", "Ga", "Ga", "Se", "Se", "Ga", "Ga", "Se", "Se", "Ga", "Ga", "Se", "Se", "Ga", "Ga", "Se", "Se", "Ga", "Ga", "Se", "Se", "Ga", "Ga", "Se", "Se", "Ga", "Ga", "Se"], "cell": [[13.318951, 0.0, 0.0], [-6.659475, 11.53455, 0.0], [0.0, 0.0, 26.026492]], "positions": [[2.273621, 6.380511, 7.0], [-0.008955, 5.068135, 10.570895], [0.001001, 2.624757, 7.002111], [4.434682, 7.685069, 8.782555], [4.387719, 5.155842, 10.573288], [4.385896, 10.223198, 7.00247], [2.220293, 3.843334, 8.780717], [2.271644, 8.992645, 10.570879], [-4.386753, 10.221059, 7.003004], [6.664812, 8.900542, 10.557081], [6.6616, 6.468894, 7.002036], [4.44674, -0.001359, 8.779024], [-2.259291, 9.007976, 10.555537], [4.386148, 2.534811, 7.000939], [8.876658, 7.688291, 8.78048], [2.269968, 1.325014, 10.549358], [8.931711, 2.531498, 7.001589], [6.663693, 1.230384, 10.566574], [-0.003715, 10.314313, 7.000399], [-2.222042, 3.850897, 8.783571], [11.03452, 1.305525, 10.565929], [-2.271394, 6.374291, 7.001171], [2.22189, 11.537452, 8.784278], [8.932916, 5.153352, 10.574504], [7.483844, 6.082158, 19.024774], [7.992482, 8.149172, 17.836501], [7.990384, 8.148642, 15.408686], [7.478878, 6.08658, 14.206608], [8.505408, 2.539478, 19.023502], [9.025393, 4.608361, 17.832527], [9.024922, 4.60834, 15.396302], [8.506021, 2.539647, 14.200156], [2.871571, 10.526407, 19.024219], [10.040886, 1.064986, 17.833346], [10.039521, 1.065405, 15.399921], [2.87264, 10.532477, 14.210368], [3.896678, 6.973336, 19.021591], [4.406894, 9.046203, 17.835349], [4.400918, 9.046823, 15.404422], [3.896497, 6.979135, 14.20859], [4.918089, 3.424391, 19.023213], [5.432795, 5.493941, 17.834095], [5.431889, 5.495083, 15.397904], [4.918896, 3.419013, 14.207879], [-0.714382, 11.411239, 19.020959], [6.456332, 1.952759, 17.833225], [6.458007, 1.951129, 15.399755], [-0.721398, 11.403666, 14.218522], [0.314377, 7.861584, 19.022936], [0.825383, 9.936519, 17.834081], [0.824426, 9.934278, 15.401026], [0.311138, 7.860149, 14.203635], [1.333731, 4.30994, 19.024759], [1.848909, 6.379232, 17.833814], [1.84917, 6.378323, 15.398489], [1.341267, 4.304789, 14.211025], [2.356392, 0.759883, 19.024435], [2.86547, 2.826983, 17.83565], [2.868863, 2.829809, 15.405931], [2.356903, 0.750917, 14.239468], [-3.274615, 8.742284, 19.021643], [-2.768047, 10.812765, 17.836021], [-2.763667, 10.809166, 15.412877], [-3.284405, 8.740265, 14.229558], [-2.248174, 5.196778, 19.024114], [-1.728627, 7.263694, 17.833943], [-1.729333, 7.262515, 15.402059], [-2.24637, 5.197305, 14.20505], [12.090218, 1.648831, 19.026492], [-0.713626, 3.714386, 17.833502], [-0.712343, 3.718782, 15.401239], [12.100573, 1.650155, 14.221072], [6.456488, 9.631574, 19.025639], [0.302107, 0.166891, 17.837484], [0.303433, 0.168961, 15.415377], [6.454965, 9.641624, 14.232025]]}}, "notes_on_the_results": {"warnings": ["One barrier is too near zero for this method to settle the type of alignment."]}, "run_times": ["r²SCAN+rVV10 relaxation of a free sheet in VASP, on 5×5 k-points (8 atoms): 1,596 s on 16 vCPUs (Intel Xeon).", "r²SCAN and HSE06 bands of a free sheet in VASP, on 6×6 k-points (8 atoms): 216 s on 60 vCPUs (AMD EPYC).", "r²SCAN bands of a free sheet with spin–orbit coupling in VASP, on 6×6 k-points (8 atoms): 369 s on 60 vCPUs (Intel Xeon).", "r²SCAN+rVV10 relaxation of a free sheet in VASP, on 9×9 k-points (4 atoms): 320 s on 16 vCPUs (AMD EPYC).", "r²SCAN and HSE06 bands of a free sheet in VASP, on 12×12 k-points (4 atoms): 232 s on 16 vCPUs (AMD EPYC).", "r²SCAN bands of a free sheet with spin–orbit coupling in VASP, on 24×24 k-points (4 atoms): 278 s on 16 vCPUs (AMD EPYC).", "r²SCAN+rVV10 search for the stack's spacing in VASP, on 2×2 k-points (76 atoms): 2,013 s on 60 vCPUs (AMD EPYC).", "r²SCAN+rVV10 relaxation of the stack in VASP, on 2×2 k-points (76 atoms): 1,788 s on 60 vCPUs (Intel Xeon).", "r²SCAN+rVV10 energy and dipole of the stack in VASP, on 2×2 k-points (76 atoms): 698 s on 60 vCPUs (Intel Xeon).", "r²SCAN+rVV10 energy and dipole of the stack's lower sheet in VASP, on 2×2 k-points (24 atoms): 383 s on 60 vCPUs (AMD EPYC).", "r²SCAN+rVV10 energy and dipole of the stack's upper sheet in VASP, on 2×2 k-points (52 atoms): 1,101 s on 60 vCPUs (AMD EPYC)."]}